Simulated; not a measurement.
{"formula": "LaTe3", "space_group": "Cmcm", "property": "relaxed structure and ground state", "method": {"name": "PBE+D3", "program": "dft", "in_general": "The crystal is relaxed with density functional theory in a plane-wave PAW code, using PBE+D3, with spin. That is PBE, a GGA functional, with the D3(BJ) correction for dispersion forces. DFT starts from a learned potential's guess (PET-MAD or PET-OMat) where that lies near the starting structure, and from the starting structure too where the guess goes far. A few collinear magnetic orders are tried wherever a moment survives, and the relaxation keeps the starting symmetry unless such an order lowers it. All this is at 0 K, for perfectly ordered crystals, without zero-point energy, spin–orbit coupling or a Hubbard U."}, "values": {"volume_Å3_per_atom": 31.15, "density_g_per_cm3": 6.95, "formation_energy_eV_per_atom": -1.102, "band_gap_eV": 0.0, "magnetic_order": "none"}, "structure": {"cell": {"a": 4.37, "b": 26.034, "c": 4.381}, "sites": [["La", "4c", 0, 0.1683, 0.25], ["Te", "4c", 0, 0.2961, 0.25], ["Te", "4c", 0, 0.5687, 0.25], ["Te", "4c", 0, 0.9314, 0.25]], "relaxed_in": "PBE+D3", "starting_structure": "a calculated one from the Materials Project", "before_relaxation": {"space_group": "Cmcm", "cell": {"a": 4.428, "b": 27.172, "c": 4.431}, "sites": [["La", "4c", 0, 0.1705, 0.25], ["Te", "4c", 0, 0.295, 0.25], ["Te", "4c", 0, 0.5734, 0.25], ["Te", "4c", 0, 0.9265, 0.25]]}}, "notes_on_the_results": {"notes": ["Relaxed LaTe₃: space group Cmcm, 8 atoms in the primitive cell, 31.15 Å³ per atom, 6.95 g/cm³", "Neighbours: La has 9 Te at 3.23 to 3.40 Å. Te1 has 5 La (4 at 3.23 and 1 at 3.33 Å). Te2 has 4 Te at 3.09 Å and 2 La at 3.39 Å. Te3 has 4 Te at 3.09 Å and 2 La at 3.40 Å.", "The strongest bonds, judged by their lengths, form layers, and the shortest contact between those is Te–Te at 4.19 Å.", "Formation energy: −1.102 eV per atom, from double hcp La (space group P6_3/mmc) and trigonal Te (space group P3_121).", "Magnetism: no moments. No lower state came from starting with parallel spins.", "Band gap (PBE+D3): none, so it is a metal. The density of states at the Fermi level, averaged over about 0.1 eV, is 0.24 per eV per atom."]}, "run_times": {"this_calculation": ["PBE+D3 single point, 4 runs (8 atoms): from 7 s (128 k-points, light settings) to 12 s (128 k-points, spin-polarised, light settings) on 4 vCPUs (AMD EPYC), summing to 38 s.", "PBE+D3 relaxation (8 atoms, 144 k-points, 7 steps): 30 s on 4 vCPUs (AMD EPYC).", "PBE+D3 relaxation (8 atoms, 384 k-points, 6 steps): 13 s on 16 vCPUs (Intel Xeon).", "PBE+D3 single point with band energies (8 atoms, 243 k-points, bands at 182 k-points): 15 s on 16 vCPUs (Intel Xeon).", "s-dftd3, D3 dispersion energies at several volumes (8 atoms): 2 s on 4 vCPUs (Intel Xeon).", "Together these used 12 vCPU-minutes."]}}